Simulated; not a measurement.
{"formula": "Y3S2", "space_group": "R-3m", "property": "plasma frequency and Fermi velocity", "method": {"name": "r²SCAN", "program": "The DFT code and BoltzTraP2 26.3.1", "known_error": "In our tests on 28 metals, its plasma frequencies missed the measured ones by 13% in the median and were mostly too high, most of all in the magnets Fe and FeSn, at 1.7 and 2.6 times the measured."}, "notes": ["BoltzTraP2 interpolated the bands from 198 irreducible k-points. The sums over the Fermi surface are at 300 K, without spin–orbit coupling. The plasma frequency is Drude's, unscreened. All electrons are taken to have one mean free path λ, which isn't calculated. Correlations that make electrons heavier are left out.", "These are the figures of the magnetic order that is given, and can change much with that order.", "The remaining notes are on the crystal's structure and ground state.", "r²SCAN can give a metal moments that are too large, or that the real one lacks, and can choose the wrong order."], "structure": {"cell": {"a": 3.83, "c": 28.496}, "sites": [["Y", "3a", 0, 0, 0], ["Y", "6c", 0, 0, 0.2172], ["S", "6c", 0, 0, 0.3906]], "relaxed_in": "r²SCAN", "starting_structure": "a calculated one from the Alexandria database"}, "values": {"plasma_frequency_eV": 2.84, "rms_fermi_velocity_1e5_m_per_s": 4.8, "resistivity_times_mean_free_path_1e-16_ohm_m2": 31.3, "lowest_plasma_frequency_eV": 2.82, "highest_plasma_frequency_eV": 2.9, "resistivity_times_mean_free_path_along_best_axis_1e-16_ohm_m2": 29.4, "resistivity_times_mean_free_path_along_worst_axis_1e-16_ohm_m2": 36.0, "spin_polarisation_of_current_percent": 36}, "ground_state": {"method": "r²SCAN", "program": "dft", "energy_above_hull_meV_per_atom": 0, "magnetic_order": "ferromagnetic", "kind_of_order_is_decided_in_this_method": false}, "notes_on_the_results": {"notes": ["The plasma frequency is 2.82 eV in the ab plane and 2.90 along c, with a root mean square of 2.84.", "The resistivity times λ is 29.4 × 10⁻¹⁶ Ω m² in the ab plane and 36.0 along c, with a harmonic mean of 31.3.", "The mean plasma frequency is 2.34 eV for the majority spin and 1.61 eV for the minority spin, which add in squares. In these sums the two spins have 0.15 and 0.17 states per eV and atom, with root-mean-square velocities of 5.74 and 3.75 × 10⁵ m/s. With one relaxation time, the current's spin polarisation is 36%, in favour of the majority spin."]}, "run_times": {"this_property": ["r²SCAN single point with band energies, 3 runs (5 atoms, 784 k-points, spin-polarised): from 9 s (bands at 80 k-points) to 15 s (bands at 320 k-points) on 16 vCPUs (AMD EPYC), summing to 38 s.", "BoltzTraP2, band interpolation and Boltzmann transport, 2 runs (5 atoms, 6 bands): 5 s (80 irreducible k-points) and 6 s (198 irreducible k-points) on 4 vCPUs (AMD EPYC).", "Together these used 11 vCPU-minutes."]}}